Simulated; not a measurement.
{"material": "amorphous SiO₂/largely crystalline HfO₂ with an oxide layer of 50% Dy and 50% Ge", "family": "dipole layers between amorphous silica and largely crystalline hafnia", "design": {"dopant": "Ge", "codopant": "Dy", "share": 50}, "added_cations_1e14_per_cm2": {"Dy": 3.63, "Ge": 3.63}, "method": "Learned potentials made this structure. NEP89 quenched the two films, and PET-MAD relaxed them, and then, with every mass set to 25 u, melted the middle of the stack at 5000 K, held it at 3200 K for 4.5 ps, cooled it to 1400 K in 9 ps and then to 100 K, and relaxed it. r²SCAN in our DFT code at 500 eV (PAW, Γ point, dipole correction) then relaxed it for up to 12 steps, towards 0.12 eV/Å. Atoms tagged 0 stayed where the potentials put them, and those tagged 2 moved as one body. The undoped stacks' and crystalline oxides' values were calculated beforehand in our DFT code, with the same PAW files. A threshold shift is the vacuum step of a blank, which is the same stack with a layer of HfO₂, less this stack's. The learned potential is poor for open 4f shells, so it melted Y in place of Dy, and only the DFT relaxation tells the two apart. There Dy is trivalent, with its 4f electrons held in the core, so their levels are left out of the gap.", "check_against_measurements": "This method missed its check: for six elements, differences between mean shifts were 0.32 V off, where 0.25 was allowed and predicting no change gives 0.44. That supports a large change's direction, and not its size. The other quantities are unchecked. Measured with Dy alone, in other stacks: about −0.25 V from a 1 nm cap, of which an unknown share reached the interface (Van Elshocht et al., Journal of Vacuum Science and Technology B 27, 209, 2009). No measured shift was compared for Ge.", "limits": "There is no silicon channel, gate metal or fixed charge, and the layer was put at the interface by hand. The potentials have no explicit long-range electrostatics. PET-MAD's energies favour large dipoles more than r²SCAN's do, so it probably exaggerates differences between layers. The slab's free faces can set its gap. The melt's height is fixed by an assumed volume for each oxide, which the added thickness mostly repeats.", "note": "This is one small glass. Its step scatters from glass to glass by 0.6 to 1.2 V, depending on the layer, so only the mean of many is a prediction. A state's shares are as our DFT code divides it among the atoms, and another division would give other shares.", "caution": "Some of these results are doubtful; see the notes after them.", "zero_of_the_shifts": "The blank only adds HfO₂ to HfO₂, which should shift nothing, yet its vacuum step lies 0.26 ± 0.05 V from that of the stack with no layer, for an unknown cause. So the zero of these shifts is unsure by about that much, and those from the blank were mostly more negative than the measured ones. This layer's mean shift is negative from the blank and positive from the stack with no layer, so the calculation doesn't show which way it moves a threshold.", "threshold_shift_of_all_cells_V": {"mean": -0.188, "standard_error": 0.068, "cells": 127, "mean_from_the_stack_with_no_layer": 0.074}, "r2SCAN": {"vacuum_step_hafnia_less_silica_eV": -1.272, "slab_gap_eV": 3.616, "highest_filled_state_shares": {"O": 0.95, "Si": 0.05, "Hf": 0.0, "Dy": 0.0, "Ge": 0.0}, "lowest_empty_state_shares": {"O": 0.62, "Si": 0.06, "Hf": 0.08, "Dy": 0.05, "Ge": 0.19}, "threshold_shift_V": -0.117, "largest_force_left_eV_per_angstrom": 0.088, "dopants": {"Dy": {"effective_coordination_number": 5.17, "oxygen_bond_angstrom": 2.257, "share_of_its_oxygens_on_Si": 0.24, "share_of_its_oxygens_on_Hf": 0.47}, "Ge": {"effective_coordination_number": 4.46, "oxygen_bond_angstrom": 1.804, "share_of_its_oxygens_on_Si": 0.35, "share_of_its_oxygens_on_Hf": 0.41}}, "Si_O_Si_bridges": 45, "oxygens_on_one_Si": 7, "O_O_bonds": 0}, "structure_from_the_learned_potentials": {"cell_angstrom": [10.5, 10.5, 29.0], "elements": "O O O Si O O Si Si O O O O O O Si O O Si Si O O O Si O O Si Si Si Si O O O Si Si O O O O O O O O O Si O Si O O O O O O Si Si Si O Si O Si O Si O O Si O Si Si O O O O O O O Hf O O O Hf O O O Hf O O O O Hf Hf Hf O Hf Hf Hf O Hf Hf O Hf O Hf Hf O O O Hf Hf O O O O O Hf O O O Hf O O O Hf Hf O Hf O Hf Hf O O O O O O O O O Hf O O O O O O O O Dy Ge O Dy O O Ge Ge O O O O O O O O Dy O O Ge Dy", "tags": "0010101110110011100001100000111101010111100011001100110001111111000011002121222112111212221121211121112122122111121222122221211111122211222212121111111111111111111111", "positions_angstrom": [[1.993, 1.491, 8.855], [4.124, 2.274, 7.458], [9.615, 10.412, 10.941], [9.264, 4.665, 5.934], [8.449, 8.7, 9.67], [5.684, 2.677, 5.427], [4.682, 9.932, 9.512], [2.274, 2.689, 12.535], [7.639, 0.917, 10.05], [8.797, 4.752, 7.488], [7.612, 7.497, 15.186], [0.932, 5.686, 9.662], [2.145, 7.383, 7.918], [10.11, 0.345, 8.61], [6.329, 5.928, 11.704], [9.951, 8.322, 12.498], [3.773, 3.579, 9.541], [0.971, 0.713, 7.848], [4.201, 2.12, 5.852], [4.209, 0.537, 5.49], [8.827, 8.846, 5.944], [2.01, 1.231, 11.857], [8.738, 10.318, 9.354], [0.707, 1.694, 6.565], [6.186, 9.282, 5.923], [2.077, 8.446, 6.686], [9.853, 7.606, 6.253], [4.667, 9.713, 6.311], [5.276, 4.082, 9.888], [4.005, 10.429, 12.916], [7.42, 4.817, 12.262], [6.376, 4.551, 8.785], [0.854, 7.152, 8.883], [8.652, 3.931, 11.562], [7.365, 2.613, 7.558], [5.025, 5.296, 10.956], [4.688, 10.034, 7.9], [5.697, 8.78, 10.005], [4.561, 1.539, 15.118], [0.803, 8.173, 10.143], [3.245, 9.746, 10.304], [10.065, 7.369, 7.88], [2.804, 2.816, 5.279], [7.881, 3.848, 8.475], [5.07, 0.825, 10.246], [6.412, 1.441, 10.88], [1.689, 9.894, 7.29], [1.978, 3.761, 7.556], [9.941, 4.904, 11.758], [7.182, 6.776, 10.665], [3.549, 8.567, 6.01], [7.71, 10.076, 7.947], [2.817, 10.299, 11.78], [0.918, 5.222, 11.222], [2.926, 2.761, 8.425], [8.186, 3.61, 5.261], [1.425, 3.113, 6.171], [7.466, 9.112, 11.987], [9.01, 9.665, 12.206], [6.399, 1.27, 12.581], [7.174, 8.376, 10.55], [8.838, 2.558, 12.382], [6.115, 3.007, 10.754], [0.85, 8.069, 11.753], [9.304, 6.249, 5.517], [7.235, 2.443, 5.935], [7.643, 9.903, 6.336], [7.726, 0.898, 5.645], [8.585, 3.692, 9.935], [1.853, 3.946, 11.589], [0.268, 4.088, 5.6], [0.856, 7.983, 5.702], [8.27, 4.78, 23.687], [3.65, 7.97, 15.184], [1.726, 3.028, 23.311], [1.82, 0.987, 15.871], [8.268, 1.281, 23.682], [0.254, 10.029, 21.925], [9.641, 8.278, 22.212], [4.038, 1.272, 20.14], [9.252, 8.182, 20.027], [0.252, 3.03, 21.924], [2.289, 10.37, 19.622], [3.56, 9.869, 18.16], [3.998, 6.73, 17.762], [2.977, 10.036, 21.728], [8.826, 9.21, 17.466], [1.726, 10.029, 23.313], [1.727, 6.527, 23.306], [6.977, 6.528, 23.314], [6.533, 6.965, 18.563], [3.148, 2.983, 19.571], [4.392, 8.28, 22.209], [0.258, 8.199, 18.108], [3.021, 8.28, 23.679], [8.67, 10.058, 19.437], [5.322, 8.71, 18.54], [4.246, 8.041, 20.115], [6.973, 3.028, 23.311], [0.309, 10.064, 18.857], [5.492, 5.121, 18.281], [8.238, 3.012, 19.596], [0.578, 1.279, 23.739], [9.261, 1.35, 20.128], [3.021, 4.778, 23.677], [9.64, 1.279, 22.212], [7.765, 2.676, 16.556], [5.829, 8.282, 23.739], [5.502, 3.027, 21.921], [1.521, 6.352, 17.811], [6.705, 4.443, 16.781], [5.713, 9.312, 16.606], [7.556, 9.27, 15.921], [2.979, 6.53, 21.723], [1.738, 4.63, 19.612], [5.505, 6.53, 21.925], [4.388, 1.278, 22.211], [0.58, 4.781, 23.737], [2.364, 5.697, 15.311], [8.228, 10.029, 21.728], [6.976, 10.029, 23.311], [9.638, 4.779, 22.212], [8.271, 8.279, 23.685], [0.3, 4.703, 18.227], [0.58, 8.276, 23.738], [2.805, 6.529, 19.61], [8.202, 6.39, 19.588], [4.087, 3.635, 17.787], [4.775, 4.979, 14.732], [9.503, 4.729, 20.037], [4.287, 4.938, 20.026], [8.227, 6.529, 21.729], [0.255, 6.528, 21.917], [5.828, 4.778, 23.736], [6.742, 9.728, 19.324], [9.544, 6.39, 18.076], [4.392, 4.778, 22.207], [5.826, 1.278, 23.738], [2.974, 3.024, 21.724], [3.019, 1.28, 23.687], [1.716, 1.739, 19.17], [8.224, 3.032, 21.727], [3.9, 2.798, 12.767], [5.507, 10.03, 21.918], [7.488, 0.852, 15.436], [3.455, 10.072, 15.976], [4.828, 1.423, 13.418], [7.171, 1.938, 18.305], [3.447, 3.626, 15.692], [1.202, 3.603, 16.664], [1.63, 2.948, 14.025], [0.788, 2.3, 15.54], [8.276, 1.72, 13.908], [1.602, 8.51, 16.602], [6.965, 4.65, 19.58], [1.954, 9.064, 12.398], [1.48, 6.539, 12.1], [9.232, 3.403, 17.805], [7.393, 3.207, 14.552], [1.646, 8.174, 19.647], [5.772, 6.683, 12.993], [6.865, 5.467, 14.683], [8.956, 0.065, 13.571], [9.583, 2.25, 15.259], [2.643, 7.031, 16.425], [3.644, 6.476, 13.636]]}, "structure_after_r2SCAN": {"cell_angstrom": [10.5, 10.5, 29.0], "elements": "O O O Si O O Si Si O O O O O O Si O O Si Si O O O Si O O Si Si Si Si O O O Si Si O O O O O O O O O Si O Si O O O O O O Si Si Si O Si O Si O Si O O Si O Si Si O O O O O O O Hf O O O Hf O O O Hf O O O O Hf Hf Hf O Hf Hf Hf O Hf Hf O Hf O Hf Hf O O O Hf Hf O O O O O Hf O O O Hf O O O Hf Hf O Hf O Hf Hf O O O O O O O O O Hf O O O O O O O O Dy Ge O Dy O O Ge Ge O O O O O O O O Dy O O Ge Dy", "tags": "0010101110110011100001100000111101010111100011001100110001111111000011002121222112111212221121211121112122122111121222122221211111122211222212121111111111111111111111", "positions_angstrom": [[1.993, 1.491, 8.855], [4.124, 2.274, 7.458], [9.604, 10.298, 10.944], [9.264, 4.665, 5.934], [8.481, 8.644, 9.58], [5.684, 2.677, 5.427], [4.699, 9.838, 9.491], [2.297, 2.593, 12.361], [7.686, 0.889, 10.019], [8.797, 4.752, 7.488], [7.809, 7.41, 14.917], [0.908, 5.662, 9.608], [2.145, 7.383, 7.918], [10.11, 0.345, 8.61], [6.414, 5.866, 11.596], [9.95, 8.165, 12.465], [3.776, 3.569, 9.533], [0.971, 0.713, 7.848], [4.201, 2.12, 5.852], [4.209, 0.537, 5.49], [8.827, 8.846, 5.944], [2.032, 1.125, 11.716], [8.756, 10.279, 9.339], [0.707, 1.694, 6.565], [6.186, 9.282, 5.923], [2.077, 8.446, 6.686], [9.853, 7.606, 6.253], [4.667, 9.713, 6.311], [5.284, 4.044, 9.862], [4.013, 10.349, 12.859], [7.472, 4.731, 12.145], [6.387, 4.552, 8.783], [0.854, 7.152, 8.883], [8.71, 3.825, 11.504], [7.365, 2.613, 7.558], [5.046, 5.246, 10.948], [4.688, 10.034, 7.9], [5.714, 8.655, 9.9], [4.576, 1.491, 14.977], [0.823, 8.156, 10.142], [3.277, 9.604, 10.28], [10.065, 7.369, 7.88], [2.804, 2.816, 5.279], [7.881, 3.848, 8.475], [5.095, 0.714, 10.243], [6.436, 1.381, 10.814], [1.689, 9.894, 7.29], [1.978, 3.761, 7.556], [9.99, 4.797, 11.738], [7.239, 6.658, 10.495], [3.549, 8.567, 6.01], [7.71, 10.076, 7.947], [2.821, 10.192, 11.73], [0.936, 5.147, 11.147], [2.926, 2.761, 8.425], [8.186, 3.61, 5.261], [1.425, 3.113, 6.171], [7.457, 8.948, 11.882], [8.99, 9.484, 12.161], [6.437, 1.19, 12.5], [7.198, 8.261, 10.42], [8.888, 2.408, 12.246], [6.119, 2.936, 10.68], [0.869, 7.975, 11.744], [9.304, 6.249, 5.517], [7.235, 2.443, 5.935], [7.643, 9.903, 6.336], [7.726, 0.898, 5.645], [8.631, 3.627, 9.885], [1.881, 3.859, 11.427], [0.268, 4.088, 5.6], [0.856, 7.983, 5.702], [8.337, 4.677, 23.357], [3.743, 7.815, 14.878], [1.792, 2.924, 22.981], [1.816, 0.76, 15.565], [8.334, 1.178, 23.352], [0.321, 9.925, 21.595], [9.707, 8.174, 21.882], [4.103, 1.162, 19.805], [9.33, 8.081, 19.699], [0.319, 2.926, 21.594], [2.386, 10.258, 19.281], [3.645, 9.762, 17.804], [4.065, 6.616, 17.44], [3.044, 9.932, 21.398], [8.93, 9.126, 17.12], [1.793, 9.925, 22.983], [1.793, 6.424, 22.976], [7.044, 6.424, 22.984], [6.605, 6.887, 18.264], [3.204, 2.87, 19.244], [4.459, 8.177, 21.879], [0.324, 8.105, 17.745], [3.087, 8.177, 23.349], [8.773, 9.961, 19.109], [5.422, 8.637, 18.188], [4.326, 7.955, 19.771], [7.04, 2.924, 22.981], [0.391, 9.958, 18.513], [5.553, 5.05, 18.024], [8.285, 2.935, 19.309], [0.644, 1.176, 23.409], [9.32, 1.258, 19.794], [3.088, 4.674, 23.347], [9.707, 1.175, 21.882], [7.774, 2.628, 16.33], [5.896, 8.179, 23.409], [5.569, 2.924, 21.591], [1.589, 6.239, 17.495], [6.773, 4.42, 16.537], [5.827, 9.165, 16.244], [7.684, 9.202, 15.558], [3.046, 6.426, 21.393], [1.814, 4.526, 19.303], [5.572, 6.427, 21.595], [4.454, 1.174, 21.881], [0.646, 4.678, 23.407], [2.432, 5.559, 15.01], [8.295, 9.925, 21.398], [7.042, 9.925, 22.981], [9.705, 4.675, 21.882], [8.338, 8.175, 23.355], [0.366, 4.6, 17.934], [0.646, 8.172, 23.408], [2.871, 6.442, 19.289], [8.278, 6.308, 19.26], [4.165, 3.546, 17.499], [4.864, 4.853, 14.463], [9.583, 4.643, 19.722], [4.35, 4.839, 19.725], [8.294, 6.425, 21.399], [0.322, 6.424, 21.587], [5.895, 4.675, 23.406], [6.842, 9.666, 18.945], [9.615, 6.288, 17.745], [4.458, 4.675, 21.877], [5.893, 1.174, 23.408], [3.04, 2.921, 21.394], [3.086, 1.177, 23.357], [1.782, 1.622, 18.841], [8.291, 2.929, 21.397], [3.92, 2.706, 12.593], [5.574, 9.926, 21.588], [7.423, 0.846, 15.249], [3.522, 9.921, 15.628], [4.853, 1.363, 13.293], [7.127, 1.94, 18.065], [3.489, 3.54, 15.438], [1.274, 3.441, 16.428], [1.649, 2.84, 13.832], [0.839, 2.126, 15.329], [8.295, 1.622, 13.774], [1.682, 8.384, 16.253], [7.04, 4.594, 19.311], [1.942, 8.997, 12.388], [1.518, 6.449, 12.024], [9.279, 3.313, 17.526], [7.5, 3.192, 14.342], [1.72, 8.082, 19.297], [5.9, 6.677, 12.859], [6.958, 5.41, 14.505], [8.852, -0.151, 13.548], [9.631, 2.065, 15.064], [2.716, 6.9, 16.11], [3.756, 6.316, 13.357]]}, "notes_on_the_results": {"known_limit": "Where our DFT code holds a lanthanide's 4f shell in the core, it uses pslibrary's PAW files with an added f projector. That projector was set by agreement with VASP, so a repeat in VASP isn't wholly independent. "}, "run_times": ["melt and quench of 2 cells with the learned potential PET-MAD, 64 runs (166 atoms): 1,964 to 5,375 s each on 4 vCPUs (AMD EPYC, Intel Xeon).", "r²SCAN relaxation in our DFT code, 128 runs (166 atoms): 105 to 1,311 s each on 16 vCPUs (AMD EPYC, Intel Xeon).", "HSE06 single point in our DFT code, 4 runs (166 atoms): 472 to 553 s each on 16 vCPUs (AMD EPYC)."]}